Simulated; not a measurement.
{"material": "amorphous SiO₂/largely crystalline HfO₂ with an oxide layer of 75% In and 25% Sr", "family": "dipole layers between amorphous silica and largely crystalline hafnia", "design": {"dopant": "In", "codopant": "Sr", "share": 25}, "added_cations_1e14_per_cm2": {"In": 5.44, "Sr": 1.81}, "method": "Learned potentials made this structure. NEP89 quenched the two films, and PET-MAD relaxed them, and then, with every mass set to 25 u, melted the middle of the stack at 5000 K, held it at 3200 K for 4.5 ps, cooled it to 1400 K in 9 ps and then to 100 K, and relaxed it. r²SCAN at 500 eV (PAW, Γ point, dipole correction) then relaxed it for up to 12 steps, towards 0.12 eV/Å. Atoms tagged 0 stayed where the potentials put them, and those tagged 2 moved as one body. The undoped stacks' and crystalline oxides' values were calculated beforehand in the DFT code, with the same PAW files. A threshold shift is the vacuum step of a blank, which is the same stack with a layer of HfO₂, less this stack's.", "check_against_measurements": "This method missed its check: for six elements, differences between mean shifts were 0.32 V off, where 0.25 was allowed and predicting no change gives 0.44. That supports a large change's direction, and not its size. The other quantities are unchecked. No measured shift was compared for In. Measured with Sr alone, in other stacks: the most negative of five caps of unknown dose (Kirsch et al., Applied Physics Letters, 2008), whose shifts were 0.25 to 0.6 V in size (Sivasubramani et al., VLSI Symposium 2007).", "limits": "There is no silicon channel, gate metal or fixed charge, and the layer was put at the interface by hand. The potentials have no explicit long-range electrostatics. PET-MAD's energies favour large dipoles more than r²SCAN's do, so it probably exaggerates differences between layers. The slab's free faces can set its gap. The melt's height is fixed by an assumed volume for each oxide, which the added thickness mostly repeats.", "note": "This is one small glass. Its step scatters from glass to glass by 0.6 to 1.2 V, depending on the layer, so only the mean of many is a prediction. A state's shares are as the DFT code divides it among the atoms, and another division would give other shares.", "zero_of_the_shifts": "The blank only adds HfO₂ to HfO₂, which should shift nothing, yet its vacuum step lies 0.26 ± 0.05 V from that of the stack with no layer, for an unknown cause. So the zero of these shifts is unsure by about that much, and those from the blank were mostly more negative than the measured ones.", "threshold_shift_of_all_cells_V": {"mean": -0.549, "standard_error": 0.076, "cells": 127, "mean_from_the_stack_with_no_layer": -0.278}, "r2SCAN": {"vacuum_step_hafnia_less_silica_eV": -0.922, "slab_gap_eV": 2.385, "highest_filled_state_shares": {"O": 0.95, "Si": 0.0, "Hf": 0.01, "In": 0.02, "Sr": 0.02}, "lowest_empty_state_shares": {"O": 0.5, "Si": 0.04, "Hf": 0.03, "In": 0.42, "Sr": 0.01}, "threshold_shift_V": 0.006, "largest_force_left_eV_per_angstrom": 0.086, "dopants": {"In": {"effective_coordination_number": 4.62, "oxygen_bond_angstrom": 2.113, "share_of_its_oxygens_on_Si": 0.37, "share_of_its_oxygens_on_Hf": 0.67}, "Sr": {"effective_coordination_number": 4.65, "oxygen_bond_angstrom": 2.505, "share_of_its_oxygens_on_Si": 0.7, "share_of_its_oxygens_on_Hf": 0.3}}, "Si_O_Si_bridges": 41, "oxygens_on_one_Si": 14, "O_O_bonds": 0}, "structure_from_the_learned_potentials": {"cell_angstrom": [10.5, 10.5, 29.0], "elements": "O O O O O O O O O O Si O O Si O Si O Si Si Si O O Si O Si Si O O O O O O O O O Si Si Si Si O O O O Si Si Si Si O O O O O O Si O Si Si Si O Si Si O O O Si O O O O O O O O O Hf O O Hf O O O O Hf Hf O Hf Hf O O O O O O O Hf Hf Hf O O O Hf O O O O Hf O O O O O Hf Hf O O O O Hf O O O Hf Hf O O Hf Hf O O O Hf O Hf O O Hf Hf O Hf O Hf O O O O O O O O O In O Sr Sr O In In O In In O In O", "tags": "1111110101100110011011001100011111101000000011001010110101000101010000002122121222221111211211111221122111122212122222112121221122222111112122111111111111111111111", "positions_angstrom": [[4.714, 6.219, 13.524], [6.996, 5.684, 12.516], [1.196, 7.687, 11.6], [10.306, 10.257, 10.952], [9.585, 3.9, 10.391], [0.831, 5.083, 11.883], [4.453, 9.65, 6.772], [2.931, 4.25, 13.643], [8.537, 1.467, 6.323], [9.325, 6.507, 10.936], [5.448, 5.423, 12.216], [7.376, 3.233, 5.01], [0.946, 4.693, 7.012], [3.592, 3.134, 12.655], [5.938, 0.159, 10.654], [6.876, 3.673, 8.934], [5.668, 2.308, 6.535], [3.106, 0.157, 14.022], [1.891, 2.18, 10.335], [7.638, 4.477, 6.051], [7.358, 4.869, 9.899], [6.973, 2.132, 9.437], [7.037, 1.801, 5.796], [3.736, 7.984, 8.831], [10.403, 3.734, 11.781], [9.661, 10.034, 9.514], [4.227, 7.091, 6.424], [0.634, 2.072, 6.604], [2.06, 8.692, 6.905], [7.588, 7.033, 14.98], [5.119, 3.796, 12.427], [4.733, 6.006, 10.834], [3.665, 1.695, 13.475], [0.746, 2.378, 11.517], [2.964, 6.274, 15.501], [10.15, 5.696, 7.036], [0.133, 6.564, 11.974], [1.544, 3.213, 7.341], [5.978, 0.838, 9.182], [6.539, 0.26, 5.418], [0.088, 8.867, 8.738], [5.784, 6.479, 8.401], [7.687, 3.846, 7.549], [4.573, 2.698, 7.661], [6.876, 9.324, 10.912], [4.974, 7.114, 9.636], [0.469, 8.68, 7.156], [9.09, 5.178, 5.911], [5.922, 8.147, 10.405], [5.279, 3.87, 8.576], [2.039, 10.083, 12.986], [10.352, 9.984, 6.38], [3.117, 2.95, 11.129], [0.826, 10.455, 16.283], [9.738, 0.863, 8.51], [3.824, 5.25, 14.613], [5.798, 6.813, 6.794], [8.937, 5.303, 9.944], [4.536, 1.378, 8.617], [9.944, 0.983, 6.91], [3.575, 8.362, 7.242], [7.152, 9.196, 12.503], [6.461, 5.6, 5.964], [0.017, 1.389, 16.532], [6.073, 9.755, 6.635], [4.486, 7.5, 18.306], [9.519, 5.755, 8.529], [6.605, 8.215, 6.483], [3.15, 3.108, 7.0], [6.627, 10.364, 8.051], [1.504, 2.949, 8.929], [10.481, 7.232, 6.639], [4.662, 1.476, 22.172], [9.769, 4.66, 15.585], [1.16, 8.197, 23.562], [1.157, 9.451, 21.979], [6.969, 9.484, 15.626], [6.408, 5.612, 22.462], [5.762, 2.87, 18.792], [1.162, 6.725, 22.174], [6.408, 4.237, 23.932], [8.156, 9.453, 21.979], [9.909, 5.614, 22.462], [4.661, 2.945, 23.564], [10.3, 9.385, 15.591], [1.378, 3.794, 19.861], [1.094, 10.127, 19.761], [8.386, 2.92, 17.183], [8.159, 6.728, 22.172], [4.815, 10.165, 18.322], [4.782, 4.349, 15.542], [1.162, 4.199, 21.982], [7.512, 5.385, 17.567], [7.317, 3.873, 14.913], [9.459, 4.877, 17.497], [0.577, 7.018, 19.314], [4.28, 8.845, 19.832], [2.911, 1.798, 23.989], [2.909, 4.238, 23.94], [4.523, 9.851, 14.182], [9.643, 1.691, 18.401], [9.904, 1.799, 23.989], [2.911, 7.049, 23.99], [6.268, 5.526, 20.304], [9.951, 8.557, 19.798], [6.39, 0.091, 17.104], [1.044, 1.701, 19.251], [6.409, 9.489, 23.937], [8.16, 1.48, 22.163], [4.659, 6.727, 22.17], [6.435, 0.301, 20.39], [9.907, 0.363, 22.463], [4.684, 4.302, 19.866], [6.408, 7.046, 23.989], [9.909, 7.048, 23.988], [4.665, 9.452, 21.977], [4.656, 4.2, 21.981], [2.909, 0.363, 22.462], [1.414, 5.179, 18.211], [9.652, 0.431, 20.225], [1.158, 1.475, 22.179], [6.304, 3.699, 16.76], [4.661, 8.197, 23.562], [2.254, 8.208, 19.618], [2.91, 9.49, 23.931], [8.159, 2.947, 23.558], [7.979, 9.464, 19.839], [8.058, 0.317, 18.183], [8.159, 4.205, 21.976], [6.414, 1.796, 23.986], [8.158, 8.197, 23.563], [9.908, 4.24, 23.933], [6.412, 0.36, 22.461], [2.922, 5.352, 20.301], [3.236, 2.865, 19.842], [8.387, 5.407, 13.982], [6.345, 6.702, 18.682], [9.862, 6.786, 13.391], [1.159, 2.948, 23.566], [4.964, 5.108, 18.0], [2.91, 5.61, 22.466], [9.904, 9.49, 23.934], [9.994, 3.573, 18.97], [6.233, 8.195, 20.121], [9.412, 3.758, 13.058], [7.575, 8.283, 18.086], [5.962, 1.741, 16.203], [8.177, 9.463, 9.946], [2.209, 0.248, 15.431], [2.298, 0.664, 10.013], [1.759, 9.531, 11.036], [9.988, 6.869, 17.57], [6.344, 1.568, 13.674], [9.694, 9.645, 13.218], [1.078, 9.908, 17.792], [3.166, 6.058, 17.49], [4.693, 1.339, 19.67], [8.593, 1.064, 14.043], [9.192, 2.62, 15.108], [8.758, 8.178, 16.359], [3.067, 0.067, 20.342], [6.059, 8.324, 14.125], [10.283, 5.605, 20.338]]}, "structure_after_r2SCAN": {"cell_angstrom": [10.5, 10.5, 29.0], "elements": "O O O O O O O O O O Si O O Si O Si O Si Si Si O O Si O Si Si O O O O O O O O O Si Si Si Si O O O O Si Si Si Si O O O O O O Si O Si Si Si O Si Si O O O Si O O O O O O O O O Hf O O Hf O O O O Hf Hf O Hf Hf O O O O O O O Hf Hf Hf O O O Hf O O O O Hf O O O O O Hf Hf O O O O Hf O O O Hf Hf O O Hf Hf O O O Hf O Hf O O Hf Hf O Hf O Hf O O O O O O O O O In O Sr Sr O In In O In In O In O", "tags": "1111110101100110011011001100011111101000000011001010110101000101010000002122121222221111211211111221122111122212122222112121221122222111112122111111111111111111111", "positions_angstrom": [[4.831, 6.326, 13.446], [7.091, 5.826, 12.403], [1.352, 7.662, 11.323], [10.399, 10.298, 10.909], [9.648, 3.878, 10.343], [0.955, 5.123, 11.752], [4.453, 9.65, 6.772], [3.034, 4.364, 13.519], [8.537, 1.467, 6.323], [9.386, 6.477, 10.924], [5.548, 5.519, 12.155], [7.376, 3.233, 5.01], [0.946, 4.693, 7.012], [3.703, 3.244, 12.545], [5.951, 0.163, 10.648], [6.876, 3.673, 8.934], [5.668, 2.308, 6.535], [3.239, 0.276, 13.888], [1.973, 2.213, 10.315], [7.638, 4.477, 6.051], [7.388, 4.844, 9.911], [6.98, 2.129, 9.425], [7.037, 1.801, 5.796], [3.736, 7.984, 8.831], [10.516, 3.789, 11.709], [9.701, 10.049, 9.507], [4.227, 7.091, 6.424], [0.634, 2.072, 6.604], [2.06, 8.692, 6.905], [7.734, 7.235, 14.838], [5.237, 3.888, 12.338], [4.746, 6.049, 10.808], [3.784, 1.802, 13.342], [0.86, 2.424, 11.524], [3.045, 6.425, 15.344], [10.15, 5.696, 7.036], [0.277, 6.614, 11.848], [1.544, 3.213, 7.341], [5.978, 0.838, 9.182], [6.539, 0.26, 5.418], [0.088, 8.867, 8.738], [5.784, 6.479, 8.401], [7.687, 3.846, 7.549], [4.573, 2.698, 7.661], [6.91, 9.342, 10.872], [4.982, 7.141, 9.619], [0.469, 8.68, 7.156], [9.09, 5.178, 5.911], [5.961, 8.171, 10.351], [5.279, 3.87, 8.576], [2.19, 10.129, 12.883], [10.352, 9.984, 6.38], [3.216, 3.03, 11.027], [0.961, 10.694, 16.095], [9.738, 0.863, 8.51], [3.905, 5.37, 14.503], [5.798, 6.813, 6.794], [8.966, 5.279, 9.941], [4.536, 1.378, 8.617], [9.944, 0.983, 6.91], [3.575, 8.362, 7.242], [7.228, 9.217, 12.44], [6.461, 5.6, 5.964], [0.178, 1.64, 16.32], [6.073, 9.755, 6.635], [4.676, 7.834, 18.07], [9.519, 5.755, 8.529], [6.605, 8.215, 6.483], [3.15, 3.108, 7.0], [6.627, 10.364, 8.051], [1.504, 2.949, 8.929], [10.481, 7.232, 6.639], [4.835, 1.83, 21.936], [9.899, 4.907, 15.428], [1.332, 8.551, 23.326], [1.33, 9.805, 21.743], [7.122, 9.704, 15.451], [6.581, 5.966, 22.226], [5.939, 3.205, 18.604], [1.335, 7.079, 21.938], [6.581, 4.592, 23.696], [8.329, 9.807, 21.743], [10.082, 5.968, 22.226], [4.834, 3.299, 23.328], [10.45, 9.619, 15.4], [1.551, 4.095, 19.646], [1.282, 10.441, 19.551], [8.564, 3.198, 17.026], [8.332, 7.082, 21.936], [4.973, 10.481, 18.091], [4.866, 4.47, 15.42], [1.335, 4.554, 21.746], [7.685, 5.666, 17.392], [7.438, 4.117, 14.773], [9.637, 5.148, 17.338], [0.75, 7.344, 19.096], [4.47, 9.169, 19.609], [3.084, 2.152, 23.754], [3.082, 4.593, 23.704], [4.658, 9.988, 14.091], [9.824, 1.981, 18.211], [10.077, 2.153, 23.753], [3.084, 7.403, 23.754], [6.432, 5.849, 20.084], [10.122, 8.867, 19.596], [6.594, 0.334, 16.925], [1.24, 1.986, 18.996], [6.582, 9.843, 23.701], [8.333, 1.835, 21.928], [4.832, 7.082, 21.934], [6.604, 0.63, 20.144], [10.08, 0.717, 22.227], [4.848, 4.636, 19.652], [6.581, 7.4, 23.753], [10.082, 7.403, 23.752], [4.838, 9.806, 21.741], [4.829, 4.554, 21.745], [3.082, 0.717, 22.226], [1.555, 5.456, 18.007], [9.84, 0.752, 20.019], [1.331, 1.83, 21.943], [6.457, 3.973, 16.615], [4.834, 8.551, 23.326], [2.445, 8.518, 19.386], [3.082, 9.844, 23.695], [8.332, 3.301, 23.322], [8.172, 9.763, 19.63], [8.27, 0.584, 17.973], [8.332, 4.559, 21.74], [6.587, 2.15, 23.751], [8.331, 8.551, 23.327], [10.081, 4.594, 23.697], [6.584, 0.714, 22.225], [3.092, 5.693, 20.052], [3.409, 3.184, 19.629], [8.526, 5.615, 13.85], [6.518, 7.011, 18.468], [10.069, 6.938, 13.275], [1.332, 3.303, 23.33], [5.13, 5.441, 17.784], [3.083, 5.965, 22.231], [10.077, 9.844, 23.698], [10.16, 3.85, 18.824], [6.407, 8.509, 19.909], [9.527, 3.906, 12.976], [7.758, 8.579, 17.893], [6.166, 1.988, 16.058], [8.221, 9.494, 9.934], [2.36, 0.455, 15.282], [2.373, 0.707, 9.976], [1.856, 9.555, 10.962], [10.157, 7.148, 17.364], [6.449, 1.771, 13.581], [9.673, 9.789, 13.12], [1.196, 10.153, 17.6], [3.312, 6.401, 17.332], [4.862, 1.655, 19.422], [8.685, 1.266, 13.913], [9.32, 2.834, 14.961], [8.928, 8.411, 16.179], [3.246, 0.39, 20.11], [6.132, 8.46, 14.068], [10.44, 5.944, 20.111]]}, "run_times": ["melt and quench of 2 cells with the learned potential PET-MAD, 64 runs (163 atoms): 2,027 to 4,912 s each on 4 vCPUs (AMD EPYC, Intel Xeon).", "r²SCAN relaxation, 127 runs (163 atoms): 136 to 1,043 s each on 16 vCPUs (AMD EPYC, Intel Xeon).", "HSE06 single point, 4 runs (163 atoms): 420 to 833 s each on 16 vCPUs (AMD EPYC, Intel Xeon)."]}